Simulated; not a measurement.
{"material": "amorphous Y₀.₇Ta₀.₃O₁.₈ on 4H-SiC", "family": "amorphous insulators on GaN and silicon carbide", "design": {"channel": "4H-SiC", "host": "Y", "guest": "Ta", "share": 0.3, "nitrogen": 0}, "what": "one cell of amorphous Y₀.₇Ta₀.₃O₁.₈", "formula": "Ta11Y25O65", "method": "Quenched from the melt with the learned potential PET-MAD, which also gave the vibrations, and relaxed with its cell in r²SCAN (our DFT code). The gap with vibrations is from one snapshot, so its difference from the gap at rest is noisy. A gap is at Γ. It passes over one filled level for every 20 anions, and up to as many empty ones that are spread over fewer than ten atoms. The optical permittivity is from r²SCAN in VASP.", "check_against_measurements": {"summary": "Barriers for holes were compared with 18 photoemission values from three groups, mostly of simple oxides on GaN. A change of insulator within one group's values was 0.63 eV off, against 1.03 eV for predicting no change, but among the metal oxides alone it was hardly better than predicting no change. Barriers for electrons failed the same check (1.6 eV off, no better than no change), and oxynitrides, the interface's own dipole and the other properties are unchecked.", "properties": {"barrier for holes": {"bar": "missed, with an error in a change of 0.63 eV, where 0.5 was allowed and predicting no change gives 1.03", "least_change_taken_as_resolved": "0.65 eV"}}, "failed": {"barrier for electrons": "an error in a change of 1.63 eV, against a bar of 0.50 and 1.60 for predicting no change"}}, "known_limit": "Against 12 measured cases on GaN and SiC, ten of this method's conduction edges were within about 0.8 eV, as often high as low. MgO's was about 3 eV too low, and that of an oxide of Al and Ti 1.5 eV too high. So a change in the barrier for electrons between insulators was no better than predicting none.", "caveats": ["By our own rule, a cell is partly crystallised if its cations' strongest Bragg peak is over half a perfect crystal's. Glassy ones have 0.15 to 0.4 of it, and some lie between.", "The hybrid's gaps of these glasses can miss those of real films by about 2 eV either way. Silica's is 9.9 eV against a measured 8.9 (Afanas'ev and Stesmans, 2000), and MgO's barriers on GaN are 2.3 eV for holes and 0.1 for electrons, against a measured 1.2 and 2.8 (Supardan and colleagues, 2019)."], "quench_ps": 14.4, "partly_crystallised": false, "density_g_cm3": 6.029, "optical_permittivity_zz": 3.842, "gap_ev": {"r2scan": 4.355, "hse06": 5.417, "dielectric_dependent_pbe0": 6.272, "dielectric_dependent_pbe0_with_vibrations": 5.834}, "cations": {"Ta": {"anions_around": 5.455, "median_bond_angstrom": 1.956}, "Y": {"anions_around": 6.92, "median_bond_angstrom": 2.313}}, "largest_force_left_ev_angstrom": 0.055, "structure_from_learned_potential": {"lattice_angstrom": [[11.312, 0.0, 0.0], [0.0, 11.312, 0.0], [0.0, 0.0, 11.312]], "sites_fractional": [["Ta", 0.7121, 0.1564, 0.7557], ["Y", 0.9734, 0.2627, 0.8387], ["Y", 0.1837, 0.3774, 0.3377], ["O", 0.4961, 0.3619, 0.9084], ["Y", 0.1201, 0.1546, 0.5357], ["O", 0.0947, 0.1627, 0.732], ["O", 0.3427, 0.5629, 0.9238], ["Y", 0.4533, 0.4508, 0.2517], ["O", 0.2935, 0.2085, 0.4595], ["O", 0.5118, 0.1807, 0.1017], ["O", 0.6051, 0.0537, 0.6652], ["Ta", 0.3284, 0.8779, 0.5641], ["O", 0.7457, 0.3068, 0.8336], ["O", 0.0767, 0.145, 0.25], ["O", 0.2574, 0.7758, 0.4553], ["Y", 0.5606, 0.7538, 0.1946], ["O", 0.8415, 0.3442, 0.3522], ["Y", 0.8862, 0.2085, 0.2163], ["Ta", 0.0827, 0.97, 0.2804], ["Ta", 0.7849, 0.7804, 0.6836], ["O", 0.7455, 0.6546, 0.1418], ["Y", 0.4269, 0.152, 0.6001], ["O", 0.6736, 0.8293, 0.5716], ["O", 0.0353, 0.4431, 0.8795], ["O", 0.0379, 0.61, 0.6222], ["O", 0.4803, 0.9592, 0.9993], ["O", 0.1031, 0.6543, 0.0988], ["Y", 0.0645, 0.7825, 0.5245], ["Ta", 0.6019, 0.0315, 0.0946], ["O", 0.8523, 0.0922, 0.8055], ["Y", 0.3933, 0.1988, 0.9422], ["Y", 0.2029, 0.6757, 0.271], ["Ta", 0.506, 0.5304, 0.9492], ["O", 0.6949, 0.4408, 0.4906], ["O", 0.633, 0.5561, 0.8441], ["O", 0.2626, 0.0269, 0.6057], ["Ta", 0.1557, 0.2139, 0.098], ["Ta", 0.9792, 0.5591, 0.768], ["O", 0.3699, 0.7607, 0.2015], ["Y", 0.3937, 0.1264, 0.3125], ["O", 0.6141, 0.1158, 0.8924], ["O", 0.6084, 0.3341, 0.2934], ["Y", 0.6426, 0.9815, 0.4382], ["O", 0.2461, 0.8325, 0.9271], ["O", 0.8104, 0.3582, 0.1103], ["O", 0.8394, 0.6124, 0.3643], ["O", 0.4752, 0.3393, 0.6477], ["Y", 0.2791, 0.6931, 0.7856], ["Y", 0.6617, 0.2962, 0.0156], ["O", 0.3597, 0.4506, 0.425], ["O", 0.9256, 0.9791, 0.2043], ["O", 0.244, 0.0832, 0.0149], ["O", 0.3824, 0.0811, 0.7907], ["O", 0.2936, 0.2522, 0.2057], ["Y", 0.9448, 0.4799, 0.4786], ["O", 0.0335, 0.9267, 0.896], ["O", 0.084, 0.3585, 0.1541], ["Y", 0.6939, 0.4458, 0.685], ["Y", 0.7334, 0.7122, 0.9634], ["O", 0.0008, 0.1684, 0.0166], ["O", 0.1008, 0.6597, 0.8623], ["O", 0.1865, 0.8313, 0.6734], ["O", 0.1257, 0.8786, 0.1263], ["O", 0.693, 0.82, 0.3352], ["O", 0.1003, 0.5487, 0.3804], ["O", 0.0575, 0.3212, 0.4726], ["O", 0.5391, 0.9858, 0.2418], ["Y", 0.1751, 0.4904, 0.0232], ["O", 0.2265, 0.3054, 0.9714], ["Ta", 0.0786, 0.7846, 0.9872], ["Ta", 0.6933, 0.2758, 0.4285], ["O", 0.0402, 0.7996, 0.326], ["Y", 0.7436, 0.4851, 0.2364], ["O", 0.7066, 0.8493, 0.8192], ["Y", 0.8836, 0.9929, 0.0014], ["O", 0.5649, 0.5947, 0.3066], ["O", 0.7011, 0.893, 0.0702], ["O", 0.8999, 0.4284, 0.6927], ["Y", 0.3158, 0.9099, 0.0971], ["O", 0.913, 0.7936, 0.0331], ["O", 0.7482, 0.124, 0.0898], ["Y", 0.5266, 0.9405, 0.8084], ["O", 0.5498, 0.1702, 0.4452], ["O", 0.863, 0.6655, 0.821], ["O", 0.5394, 0.6921, 0.0055], ["O", 0.0658, 0.9884, 0.4472], ["O", 0.7809, 0.6247, 0.6191], ["O", 0.5722, 0.468, 0.093], ["O", 0.7675, 0.1292, 0.3747], ["Ta", 0.4082, 0.4756, 0.5815], ["O", 0.2878, 0.5361, 0.6705], ["O", 0.4176, 0.8169, 0.6946], ["Y", 0.6681, 0.6548, 0.46], ["O", 0.7246, 0.2475, 0.609], ["O", 0.2552, 0.9936, 0.2719], ["O", 0.279, 0.5075, 0.1953], ["Y", 0.1881, 0.0024, 0.8019], ["O", 0.5302, 0.5817, 0.5939], ["O", 0.9173, 0.8532, 0.6309], ["Y", 0.8607, 0.7755, 0.2388], ["O", 0.4463, 0.963, 0.4791]]}, "structure_after_r2scan": {"lattice_angstrom": [[11.369, 0.035, 0.03], [0.035, 11.303, 0.065], [0.03, 0.065, 11.258]], "sites_fractional": [["Ta", 0.7104, 0.1538, 0.7578], ["Y", 0.9681, 0.2642, 0.8374], ["Y", 0.1864, 0.3736, 0.3367], ["O", 0.5, 0.3652, 0.9084], ["Y", 0.1181, 0.1533, 0.5369], ["O", 0.0918, 0.164, 0.733], ["O", 0.3462, 0.5662, 0.9228], ["Y", 0.4555, 0.4518, 0.2527], ["O", 0.2918, 0.2089, 0.4582], ["O", 0.5118, 0.1829, 0.1025], ["O", 0.6048, 0.0521, 0.6665], ["Ta", 0.3253, 0.8789, 0.5647], ["O", 0.747, 0.3039, 0.8347], ["O", 0.076, 0.1442, 0.248], ["O", 0.2584, 0.7747, 0.4568], ["Y", 0.5618, 0.7559, 0.1941], ["O", 0.8415, 0.3438, 0.3535], ["Y", 0.8864, 0.2087, 0.2164], ["Ta", 0.083, 0.9696, 0.2793], ["Ta", 0.7819, 0.7779, 0.6813], ["O", 0.7455, 0.6572, 0.1435], ["Y", 0.4255, 0.1512, 0.6003], ["O", 0.6681, 0.8265, 0.5717], ["O", 0.0377, 0.4408, 0.8791], ["O", 0.0391, 0.6094, 0.6217], ["O", 0.4803, 0.9599, 0.0019], ["O", 0.1073, 0.6565, 0.1019], ["Y", 0.0634, 0.7843, 0.525], ["Ta", 0.6025, 0.0334, 0.0945], ["O", 0.85, 0.0889, 0.8072], ["Y", 0.3962, 0.2008, 0.94], ["Y", 0.2063, 0.6728, 0.2735], ["Ta", 0.5089, 0.5338, 0.948], ["O", 0.6916, 0.4404, 0.49], ["O", 0.6367, 0.5583, 0.843], ["O", 0.2614, 0.029, 0.6084], ["Ta", 0.1566, 0.2148, 0.0951], ["Ta", 0.9805, 0.5578, 0.7683], ["O", 0.3712, 0.7614, 0.2011], ["Y", 0.3933, 0.1231, 0.3136], ["O", 0.6111, 0.1165, 0.8944], ["O", 0.611, 0.3356, 0.2918], ["Y", 0.6415, 0.981, 0.4384], ["O", 0.2455, 0.8314, 0.9265], ["O", 0.8115, 0.3598, 0.1095], ["O", 0.8395, 0.6114, 0.3651], ["O", 0.4684, 0.3362, 0.6507], ["Y", 0.2769, 0.6932, 0.7842], ["Y", 0.6617, 0.2982, 0.0177], ["O", 0.3593, 0.4515, 0.4251], ["O", 0.9253, 0.9791, 0.2058], ["O", 0.2434, 0.084, 0.0077], ["O", 0.3843, 0.0812, 0.7903], ["O", 0.291, 0.2458, 0.2048], ["Y", 0.9476, 0.4785, 0.4774], ["O", 0.034, 0.9271, 0.8957], ["O", 0.0863, 0.3595, 0.1511], ["Y", 0.694, 0.4445, 0.6856], ["Y", 0.7362, 0.7131, 0.9634], ["O", 0.0012, 0.1701, 0.0162], ["O", 0.1004, 0.6582, 0.8644], ["O", 0.1839, 0.8333, 0.6725], ["O", 0.1238, 0.8828, 0.1238], ["O", 0.6932, 0.8192, 0.3358], ["O", 0.1017, 0.5449, 0.3788], ["O", 0.0574, 0.319, 0.4706], ["O", 0.5426, 0.9867, 0.244], ["Y", 0.1772, 0.4922, 0.0222], ["O", 0.2324, 0.3085, 0.972], ["Ta", 0.0793, 0.7848, 0.9876], ["Ta", 0.6932, 0.2754, 0.429], ["O", 0.043, 0.7986, 0.3263], ["Y", 0.7447, 0.4861, 0.2367], ["O", 0.705, 0.8477, 0.8173], ["Y", 0.8853, 0.9934, 0.0034], ["O", 0.5661, 0.5947, 0.3056], ["O", 0.7023, 0.8952, 0.0676], ["O", 0.9004, 0.4281, 0.6947], ["Y", 0.314, 0.91, 0.0953], ["O", 0.9142, 0.7928, 0.034], ["O", 0.748, 0.1255, 0.0906], ["Y", 0.5258, 0.9382, 0.8096], ["O", 0.5494, 0.1718, 0.4449], ["O", 0.8647, 0.6652, 0.8196], ["O", 0.5424, 0.6947, 0.0042], ["O", 0.0671, 0.9868, 0.4476], ["O", 0.7779, 0.6219, 0.6194], ["O", 0.5742, 0.4706, 0.0929], ["O", 0.7674, 0.128, 0.3765], ["Ta", 0.4058, 0.4744, 0.583], ["O", 0.2857, 0.5361, 0.6712], ["O", 0.4146, 0.8182, 0.6953], ["Y", 0.6664, 0.653, 0.4603], ["O", 0.7223, 0.2472, 0.6098], ["O", 0.2544, 0.9924, 0.2703], ["O", 0.2819, 0.505, 0.1938], ["Y", 0.1887, 0.0065, 0.8056], ["O", 0.5282, 0.5782, 0.5962], ["O", 0.9105, 0.8529, 0.6231], ["Y", 0.8612, 0.7747, 0.2412], ["O", 0.4429, 0.9667, 0.4789]]}, "run_times": ["r²SCAN and HSE06 on the channel's crystal in our DFT code (8 atoms): 8 s on 16 vCPUs (Intel Xeon).", "melt, quench and vibrations of the glass with PET-MAD, 6 runs (101 atoms): 1,270 to 1,423 s each on 4 vCPUs (AMD EPYC).", "r²SCAN relaxation of the glass in our DFT code, 6 runs (101 atoms): 115 to 1,038 s each on 16 vCPUs (AMD EPYC, Intel Xeon).", "levels of the glass in our DFT code, once with HSE06 and twice with dielectric-dependent PBE0, 6 runs (101 atoms): 307 to 433 s each on 16 vCPUs (Intel Xeon).", "melt and quench of the insulator on the channel with PET-MAD, 10 runs (275 atoms): 508 to 1,639 s each on 16 vCPUs (AMD EPYC, Intel Xeon).", "r²SCAN relaxation of the stack in our DFT code, 10 runs (371 atoms): 217 to 518 s each on 16 vCPUs (Intel Xeon)."]}